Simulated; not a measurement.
{"material": "amorphous Al₀.₅Ti₀.₅O₁.₅N₀.₁₇ on 3C-SiC", "family": "amorphous insulators on silicon, germanium and other cubic channels", "design": {"channel": "3C-SiC", "host": "Ti", "guest": "Al", "share": 0.5, "nitrogen": 0.1}, "what": "band alignment of amorphous Al₀.₅Ti₀.₅O₁.₅N₀.₁₇ and 3C-SiC(001), as the mean of 10 stacks", "method": "A stack is periodic, with two abrupt interfaces on 3C-SiC(001), and has no native oxide, interlayer, hydrogen or fixed charge. Both of the channel's faces end in Si. The insulator has just enough extra anions to take the electrons of the faces' cut bonds. The insulator was melted and quenched between the faces by the learned potential PET-MAD, with every mass set to 25 u, under restraints that keep the channel whole, its back bonds free of anions, the anions apart and the film unpolarised. Then r²SCAN relaxed it for up to about eight steps at one k-point, with the channel's inner planes held, and lined up the two sides by the potentials at their atoms. The insulator's edges are medians over 6 cells of the glass alone, which PET-MAD quenched and r²SCAN relaxed. They are from PBE0 with 1/ε∞ of exact exchange, in one snapshot of PET-MAD's zero-point and 300 K vibrations. The channel's edges are HSE06's at r²SCAN's lattice, with the valence edge raised as spin–orbit coupling raises r²SCAN's. The code is our DFT code, but for the channel's lattice and spin–orbit shift and the glass's ε∞, which are VASP's. The optical permittivity is from r²SCAN in VASP.", "check_against_measurements": {"summary": "This method failed its check, against internal photoemission from one group on 12 channels and photoemission from seven groups on silicon. Between channels, a change in the insulator's conduction edge over the channel's valence edge was 0.68 eV off (root mean square), where 0.5 was allowed and predicting no change gives 0.70. A change of insulator was 0.69 eV off for electrons, against 0.64, and 0.87 for holes, against 0.92. Without silica, both were about twice as far off as predicting no change. Against internal photoemission, the conduction edges of insulators other than silica lay 0.5 eV too low on silicon, on average, and 0.5 eV too high on germanium. Barriers for holes were 0.7 eV too high on average, and Al₂O₃'s and HfO₂'s on silicon 0.9 to 2.3 eV too high. Nine of the alloy channels weren't compared, SiGe among them. The channel's gap, which the barrier for electrons subtracts, is unchecked, as are the density, the permittivity and the bonds.", "properties": {}}, "caveats": ["The potential feels no long-range field, and it sets where the ions near the interface end up, and so the interface's dipole. Melting eight pairs again in r²SCAN moved their mean barriers by up to 0.7 eV, and the standard errors leave that out.", "A stack has a gap if r²SCAN gives it over 0.3 eV at its one k-point. The others are averaged in, and the mean is unsound if they are the majority.", "By our own rule, a cell is partly crystallised if its cations' strongest Bragg peak is over half a perfect crystal's. Glassy ones have 0.15 to 0.4 of it, and some lie between.", "The hybrid's gaps of these glasses can miss those of real films by about 2 eV either way. Silica's is 9.9 eV against a measured 8.9 (Afanas'ev and Stesmans, 2000)."], "percent_of_stacks_with_a_gap": 100.0, "channel_gap_ev": 2.221, "values": {"electron_barrier_ev": 0.93, "hole_barrier_ev": 1.72, "insulator_gap_ev": 4.872, "density_g_cm3": 3.185, "optical_permittivity": 3.924}, "standard_errors_of_sampling": {"electron_barrier_ev": 0.136, "hole_barrier_ev": 0.113, "insulator_gap_ev": 0.092, "density_g_cm3": 0.039, "optical_permittivity": 0.059}, "standard_deviation_between_stacks_ev": 0.334, "with_the_glass_edges_from": {"r2scan": {"electron_barrier_ev": 0.093, "hole_barrier_ev": 0.818}, "hse06": {"electron_barrier_ev": 0.528, "hole_barrier_ev": 1.45}, "dielectric_dependent_pbe0_at_rest": {"electron_barrier_ev": 0.884, "hole_barrier_ev": 1.845}}, "partly_crystallised_but_counted_with_the_rest": {"stacks": "0 of 10", "cells_of_the_glass": "0 of 6"}, "definitions": "The barrier for holes is the channel's valence edge less the insulator's, and that for electrons is the insulator's conduction edge less the channel's. By our own rule, the glass's valence edge passes over one filled level for every 20 anions, which in oxides usually puts it 0.2 to 0.7 eV under the highest, and with nitrogen can put it further. Its conduction edge passes over up to as many empty levels that are spread over fewer than ten atoms.", "run_times": ["r²SCAN and HSE06 on the channel's crystal in our DFT code (8 atoms): 9 s on 16 vCPUs (AMD EPYC).", "melt, quench and vibrations of the glass with PET-MAD, 6 runs (112 atoms): 2,227 to 2,305 s each on 4 vCPUs (AMD EPYC).", "r²SCAN relaxation of the glass in our DFT code, 6 runs (112 atoms): 220 to 938 s each on 16 vCPUs (AMD EPYC).", "levels of the glass in our DFT code, once with HSE06 and twice with dielectric-dependent PBE0, 6 runs (112 atoms): 280 to 652 s each on 16 vCPUs (AMD EPYC).", "melt and quench of the insulator on the channel with PET-MAD, 10 runs (240 atoms): 618 to 1,605 s each on 16 vCPUs (AMD EPYC, Intel Xeon).", "r²SCAN relaxation of the stack in our DFT code, 10 runs (240 atoms): 84 to 164 s each on 16 vCPUs (AMD EPYC, Intel Xeon)."]}